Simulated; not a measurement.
{"material": "amorphous Hf₇₀Mg₃₀ oxynitride with 31% N", "family": "amorphous high-κ oxides", "design": {"base": "Hf", "second": "Mg", "second_percent": 30, "third": null, "third_percent": 0, "fourth": null, "fourth_percent": 0, "nitrogen": 31}, "nominal_atomic_percent": {"Hf": 28.32, "Mg": 12.14, "N": 18.46, "O": 41.09}, "method": "One cell of this glass, which learned potentials quenched from the melt and DFT then relaxed. One cell's values scatter about the glass's. Springs kept the hot anions from pairing. So fast a quench leaves more disorder than a real glass has, and the composition may really crystallise or unmix. VASP then calculated the cells in r²SCAN+rVV10 at one k-point, without spin. A cell counts as relaxed if no force is over 0.15 eV/Å. A learned potential proposes how the ions follow a strain or a field, and directions in which it slides are pinned. That can leave one cell's modulus a fifth too high. The moduli are Voigt's averages, an upper bound. Neighbours are counted within 1.32 times the cation's usual distance to its three nearest anions, and their means are over the cations. The mean bond length averages each kind of bond's median. The formation energy is from the elements' crystals and molecules, whose runs had their own cutoff and k-meshes, with no correction. The electrons' responses are plain r²SCAN's. The spectrum is of independent electrons on a finer mesh, with the empty bands raised by HSE06's shift. Tauc's line is fitted where α is 30,000 to 200,000 per cm, and no gap is given where it ends well below the cells' lowest transitions. The index is at 633 nm, from ε∞ in a finite field, with that spectrum's dispersion.", "check_against_measurements": {"summary": "Against measurements on dense films and bulk glasses of oxides and oxynitrides, this method's mean error, and its root-mean-square error in a change, were: density 1% low and 5% (45 cases); Young's modulus 18% low and 21% (29 cases); index 1% high and 3% (34 cases); dielectric constant κ 3% low and 37% (76 cases); Tauc gap 13% low and 23% (31 cases, and 1 with no value). Over amorphous materials of all sorts, they were 1% high and 2% for 50 bond lengths, and 1% high and 13% for 53 coordination numbers. No formation energy or thermal conductivity was compared.", "properties": {"density": {"bar": "met", "least_change_taken_as_resolved": "12%"}, "Young's modulus": {"bar": "missed, with an error in a change of 21% (23% among films), against a bar of 11% and 64% for predicting no change", "least_change_taken_as_resolved": "26%"}, "refractive index": {"bar": "missed, with an error in a change of 4.1% among films, against a bar of 3.5% and 19% for predicting no change", "least_change_taken_as_resolved": "7%"}, "dielectric constant κ": {"bar": "missed, with an error in a change of 37% (45% among films), against a bar of 15% and 90% for predicting no change", "least_change_taken_as_resolved": "57%"}, "Tauc gap": {"bar": "missed, with an error in a change of 23%, against a bar of 9% and 39% for predicting no change", "least_change_taken_as_resolved": "26%"}, "mean bond length": {"bar": "missed, with an error in a change of 2.7% among films, against a bar of 2% and 22% for predicting no change", "least_change_taken_as_resolved": "4%"}, "mean coordination number": {"bar": "missed, with an error in a change of 13% (15% among films), against a bar of 10% and 69% for predicting no change", "least_change_taken_as_resolved": "17%"}}}, "atoms_in_the_cell": {"Hf": 27, "Mg": 12, "N": 18, "O": 39}, "density_g_per_cm3": 8.206, "youngs_modulus_gpa": 134.909, "mean_coordination": 5.41, "mean_bond_length_angstrom": 2.101, "formation_energy_ev_per_atom": -2.835, "static_dielectric_constant": 21.713, "refractive_index": 2.216, "tauc_gap_ev": 3.776, "bulk_modulus_gpa": 100.045, "shear_modulus_gpa": 52.895, "electronic_dielectric_constant": 4.671, "hse06_gap_between_levels_at_gamma_ev": 3.675, "failures": [], "structure_from_the_learned_potential": {"cubic_cell_side_angstrom": 10.66, "positions_angstrom": {"Hf": [[10.046, 4.779, 4.063], [10.437, 6.229, 10.394], [9.139, 0.337, 3.704], [1.972, 4.758, 6.169], [9.834, 6.814, 7.366], [7.256, 4.63, 5.946], [9.24, 9.219, 1.257], [6.735, 2.569, 3.729], [1.696, 2.37, 4.06], [4.85, 7.07, 0.607], [9.812, 2.241, 5.854], [8.903, 0.562, 8.593], [7.534, 5.504, 1.525], [3.59, 10.415, 6.795], [1.772, 1.908, 0.856], [9.369, 2.789, 1.238], [4.421, 5.492, 3.653], [6.751, 0.382, 6.169], [1.831, 7.905, 1.728], [6.345, 9.164, 3.2], [2.395, 7.176, 8.902], [4.139, 2.677, 6.169], [9.124, 3.716, 9.063], [5.396, 3.117, 0.892], [3.93, 10.023, 10.023], [1.803, 7.601, 5.227], [6.225, 5.484, 8.63]], "Mg": [[2.654, 10.256, 3.991], [3.33, 4.293, 9.441], [5.503, 7.608, 5.877], [8.823, 7.479, 4.519], [0.871, 9.644, 9.687], [6.153, 2.323, 8.351], [6.8, 0.002, 10.505], [1.912, 4.865, 1.43], [7.562, 8.03, 9.797], [0.162, 10.025, 6.244], [4.379, 0.735, 2.271], [1.146, 1.718, 8.66]], "N": [[6.937, 0.458, 8.234], [5.822, 5.825, 6.72], [6.172, 2.411, 5.901], [9.056, 4.669, 0.255], [8.688, 3.054, 4.381], [7.091, 0.499, 4.0], [1.938, 6.593, 7.021], [3.164, 8.372, 0.237], [7.339, 3.244, 1.737], [2.247, 0.582, 10.062], [0.589, 3.317, 2.422], [7.495, 3.961, 7.951], [0.237, 0.924, 4.705], [3.175, 1.212, 5.27], [0.591, 3.525, 5.44], [3.293, 4.065, 4.723], [9.056, 5.672, 5.736], [0.402, 7.724, 9.091]], "O": [[8.708, 9.764, 9.965], [5.316, 3.684, 9.539], [6.237, 4.673, 4.084], [0.241, 10.624, 8.117], [4.3, 1.331, 7.81], [0.538, 9.274, 0.942], [7.304, 9.826, 1.557], [8.054, 6.988, 8.252], [10.378, 8.141, 5.845], [1.061, 5.928, 4.421], [10.013, 2.31, 7.877], [8.835, 0.301, 6.281], [9.241, 9.058, 3.314], [3.131, 3.351, 0.608], [6.041, 7.328, 2.262], [2.76, 3.566, 7.625], [5.096, 0.939, 0.398], [5.32, 5.037, 1.527], [3.258, 6.29, 2.064], [3.294, 9.087, 8.327], [1.715, 8.68, 3.477], [8.851, 7.379, 0.614], [1.807, 5.533, 10.102], [10.339, 5.174, 8.462], [0.593, 6.379, 1.574], [6.649, 6.361, 10.466], [4.922, 2.48, 2.759], [3.872, 7.062, 4.765], [8.764, 5.966, 3.031], [9.564, 0.791, 1.839], [0.257, 2.582, 10.353], [2.061, 9.52, 5.872], [8.424, 1.933, 10.082], [7.023, 8.187, 4.794], [2.415, 0.999, 2.554], [5.248, 9.624, 6.142], [5.726, 8.873, 10.219], [4.264, 6.15, 9.391], [4.466, 9.744, 3.171]]}}, "structure_relaxed_by_dft": {"cubic_cell_side_angstrom": 10.66, "positions_angstrom": {"Hf": [[10.175, 4.804, 3.92], [10.412, 6.204, 10.45], [9.139, 0.405, 3.775], [2.095, 4.854, 6.034], [9.912, 6.752, 7.39], [7.241, 4.692, 5.972], [9.201, 9.23, 1.315], [6.771, 2.582, 3.685], [1.783, 2.376, 4.048], [4.823, 7.069, 0.606], [9.858, 2.349, 5.804], [8.848, 0.548, 8.592], [7.501, 5.498, 1.564], [3.587, 10.49, 6.828], [1.763, 1.899, 0.852], [9.335, 2.751, 1.352], [4.497, 5.568, 3.595], [6.737, 0.406, 6.135], [1.804, 7.874, 1.759], [6.352, 9.144, 3.243], [2.368, 7.179, 8.895], [4.23, 2.754, 6.087], [9.098, 3.675, 9.131], [5.368, 3.106, 0.875], [3.915, 9.989, 10.031], [1.729, 7.685, 5.255], [6.242, 5.497, 8.677]], "Mg": [[2.672, 10.271, 4.008], [3.348, 4.314, 9.409], [5.432, 7.649, 5.93], [8.803, 7.453, 4.555], [0.799, 9.612, 9.722], [6.163, 2.327, 8.369], [6.788, 10.65, 10.508], [1.961, 4.851, 1.41], [7.582, 8.02, 9.828], [0.123, 10.061, 6.248], [4.419, 0.703, 2.273], [0.988, 1.623, 8.735]], "N": [[6.903, 0.411, 8.204], [5.817, 5.853, 6.754], [6.301, 2.49, 5.861], [9.053, 4.634, 0.321], [8.872, 2.838, 4.024], [7.047, 0.494, 3.972], [1.795, 6.613, 7.026], [3.127, 8.363, 0.25], [7.293, 3.279, 1.687], [2.222, 0.568, 10.024], [0.668, 3.337, 2.405], [7.48, 3.976, 7.979], [0.293, 0.959, 4.766], [3.235, 1.242, 5.249], [0.678, 3.583, 5.411], [3.371, 4.069, 4.588], [9.133, 5.559, 5.729], [0.378, 7.697, 9.128]], "O": [[8.688, 9.766, 9.996], [5.321, 3.699, 9.545], [6.307, 4.702, 4.064], [0.155, 10.567, 8.138], [4.388, 1.425, 7.725], [0.504, 9.212, 0.965], [7.23, 9.761, 1.547], [8.11, 6.956, 8.286], [10.345, 8.149, 5.858], [1.105, 5.984, 4.36], [9.962, 2.294, 7.862], [8.813, 0.352, 6.183], [9.143, 9.083, 3.359], [3.119, 3.334, 0.558], [5.976, 7.263, 2.345], [2.983, 3.764, 7.493], [5.08, 0.925, 0.384], [5.28, 5.027, 1.521], [3.264, 6.32, 2.063], [3.317, 9.07, 8.315], [1.696, 8.715, 3.484], [8.846, 7.362, 0.665], [1.818, 5.547, 10.122], [10.325, 5.129, 8.553], [0.588, 6.304, 1.634], [6.649, 6.37, 10.504], [4.949, 2.445, 2.749], [3.802, 7.019, 4.844], [8.758, 5.955, 3.063], [9.544, 0.731, 1.843], [0.167, 2.501, 10.395], [2.054, 9.577, 5.904], [8.334, 1.894, 10.093], [6.991, 8.148, 4.853], [2.445, 0.987, 2.528], [5.204, 9.661, 6.131], [5.704, 8.848, 10.208], [4.264, 6.168, 9.407], [4.464, 9.705, 3.173]]}}, "run_times": ["melt and quench on the learned potential PET-MAD-S 1.6 (with VASP's single points, to correct its pressure), 6 runs (96 to 99 atoms): 3,506 to 8,001 s each on 4 vCPUs (AMD EPYC, Intel Xeon).", "r²SCAN+rVV10 relaxation in VASP, 6 runs (96 to 99 atoms): 360 to 740 s each on 16 vCPUs (AMD EPYC, Intel Xeon).", "r²SCAN response to a field in VASP, 4 runs (96 to 99 atoms): 803 to 1,455 s each on 16 vCPUs (AMD EPYC, Intel Xeon).", "r²SCAN+rVV10 force constants in VASP, 4 runs (96 to 99 atoms): 467 to 797 s each on 16 vCPUs (AMD EPYC, Intel Xeon).", "r²SCAN+rVV10 elastic constants in VASP, 6 runs (96 to 99 atoms): 842 to 3,415 s each on 16 vCPUs (AMD EPYC, Intel Xeon).", "HSE06 levels in VASP, 4 runs (96 to 99 atoms): 194 to 282 s each on 16 vCPUs (AMD EPYC, Intel Xeon).", "r²SCAN optical spectrum in VASP, 4 runs (96 to 99 atoms): 539 to 571 s each on 16 vCPUs (AMD EPYC, Intel Xeon)."]}